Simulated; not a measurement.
{"formula": "Al2SbAs", "space_group": "I-42d", "property": "point defect", "of": {"defect": "C on Sb's site"}, "method": {"name": "HSE06 supercell at one k-point, with the atoms held where r²SCAN+rVV10 left them after a search in PBEsol, and corrected for its size", "program": "VASP 6.6.1, with our DFT code for the band gap and the permittivities, and pydefect 0.10.1 for the correction", "known_error": "Only two deep acceptors' levels were checked, which were 0.06 and 0.13 eV deeper than measured."}, "notes": ["Charges from +1 to −1 were calculated, in a supercell of 48 atoms whose images lie 11.1 Å apart. There, at one mean-value k-point, away from Γ, VASP relaxed six defect structures with PBEsol, and then, with r²SCAN+rVV10, the best at each charge that the defect held. A relaxation stops, often at its first step in the second functional, once it is predicted to gain under 4 meV more in the first or 8 meV in the second, and that gain is counted. One that runs out of steps may have up to 50 meV left. The size correction (after Kumagai and Oba) uses a static permittivity of 11.0 to 11.1 by axis.", "Only the nearest neighbours are listed, so longer bonds may be left out.", "A shallow level's depth isn't the hybrid's own, since the model takes its mass and permittivity from the study in r²SCAN.", "The remaining notes are on the crystal's structure and ground state.", "The gap in r²SCAN+rVV10 is typically 20 to 30% too narrow, by our tests.", "With spin–orbit coupling a gap in r²SCAN+rVV10 is usually too narrow, so it needn't be nearer the real one than the gap without."], "caution": "Some of these results are doubtful; see the notes after them.", "structure": {"cell": {"a": 5.914, "c": 11.784}, "sites": [["Al", "8d", 0.2763, 0.25, 0.125], ["Sb", "4a", 0, 0, 0], ["As", "4b", 0, 0, 0.5]], "relaxed_in": "r²SCAN+rVV10", "starting_structure": "a calculated one from the Alexandria database"}, "values": {"host_band_gap_eV": 1.83, "stable_charges": [0, -1], "transition_levels": [{"charges": "0/-1", "above_valence_band_eV": 0.04, "below_conduction_band_eV": 1.79, "kind": "shallow acceptor"}]}, "ground_state": {"method": "r²SCAN+rVV10", "program": "our DFT code", "energy_above_hull_meV_per_atom": 18, "magnetic_order": "none"}, "notes_on_the_results": {"notes": ["VASP then ran HSE06 on two of the defect's structures and on the perfect cell, with the atoms held. Those are the states that were stable in r²SCAN or might become so, and the hybrid hasn't tested any other charge. The valence-band top is the perfect cell's highest level, moved by r²SCAN's step from its k-point to the true top, and the gap of 1.8 eV is HSE06's by our DFT code. These values leave out spin–orbit coupling, which narrows the ground state's gap by 0.14 eV.", "As the Fermi level rises through the gap, the defect's charge goes from 0 to −1. (0/−1) is shallow: no deeper state of its hole was found, and a hydrogen-like model with a calculated band mass of 0.38 free-electron masses binds it by roughly 0.042 eV. No positive state was found to be stable in the gap.", "Counting from the valence-band top, the study from r²SCAN+rVV10's energies, in the same gap, has (0/−1) shallow, about 0.042 eV from the valence-band top by a hydrogen-like model.", "At a charge of −1, it has 4 Al at 2.05 Å, where Sb had 4 Al at 2.65 Å.", "In HSE06 some of the charge is in a band at a charge of 0, so that state is left out.", "These further numbers aren't settled. A state at a charge of 0 isn't counted, since some of the charge is in a band. If it is counted, then by HSE06's own states, at 0 and −1, (0/−1) lies 0.20 eV above the valence-band top. The energy of so spread a hole depends on the cell. At its one k-point, the perfect crystal's highest filled level lies 0.17 eV below the valence-band top, and the hole gains up to 0.11 eV by exchange with itself."]}, "run_times": {"this_property": ["Our DFT code, r²SCAN single point, 2 runs (8 atoms): 6 s (75 k-points) and 6 s (200 k-points) on 4 vCPUs.", "Our DFT code, r²SCAN single point with band energies, 3 runs (8 atoms): from 7 s (75 k-points, bands at 49 k-points) to 8 s (5×5×5 k-mesh, bands at 4 k-points) on 4 vCPUs, summing to 22 s.", "Our DFT code, HSE06 single point with band energies (8 atoms, 75 k-points, bands at 2 k-points): 37 s on 16 vCPUs (AMD EPYC).", "Our DFT code, r²SCAN DFPT Γ-point phonons, permittivity and Born charges with their ground state (8 atoms, 75 k-points, 7×7×7 k-mesh for the density and further k-points of its own for the field's response): 34 s on 16 vCPUs (AMD EPYC).", "pydefect, finite-size charge corrections, 6 runs: 2 to 4 s each on 4 vCPUs (AMD EPYC), summing to 17 s.", "Its runs, timed or not, include those on the perfect crystal, and the semilocal search for the defect's structures."]}}